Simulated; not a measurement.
{"title": "Ti dissolved in Re", "series": ["Guests in Re, on the host's site", "Ti in elemental metals, on the host's site"], "method": "Plane-wave PAW DFT in our DFT code, in a neutral periodic cell of the ideal crystal, of fixed size, at 0 K, with no zero-point energy or spin–orbit coupling. The learned potential PET-OMat-S 1.0 proposed starting structures, and gives none of the values. r²SCAN relaxed them with quicker settings: a 2×2×2 k-mesh, a smearing of 0.2 eV, coarser grids, larger cores for a host's late metals, and plane waves that fade out around 390 eV. r²SCAN's energies are single points at those structures, on a 6×6×5 mesh (interpolated from a coarser one) with that cutoff at 450 eV and a search for lower electronic and magnetic states, and are extrapolated from a smearing of 0.1 eV to none. PBEsol, RPBE and optB86b-vdW gave single points on the coarse mesh, with spin only where r²SCAN has moments and with those structures stretched to each one's own lattice, and take r²SCAN's correction for the mesh.", "definitions": "A solution energy is that of putting one guest atom in the crystal, and is positive where that costs energy. The guest comes from hexagonal close-packed Ti. A removed host atom joins the host. A relaxation volume is by how much the defect would swell the crystal at a fixed shape (which the bulk modulus also assumes), from the cell's pressure. The strain energy is roughly what that swelling would take off the solution energy, and hasn't been taken off. A route's highest saddle includes the making of any vacancy, and so is its activation energy in equilibrium, along its easiest direction. Routes and sites that aren't listed aren't compared, and may be lower.", "known_errors": "These solution energies haven't been checked against measurements. In metals, solutes' activation energies by vacancies were on average 6% off the measured ones, and their differences 74%. That misses our mark for the differences. In tests, a final mesh 1.6 times as dense moved 9 solution energies by 0.03 eV on average (0.9% of their size, and 0.06 eV at most). Cells of twice the size moved 15 solution energies by 0.05 eV on average (1.4% of their size, and 0.19 eV at most). VASP in our DFT code's place moved 9 solution energies by 0.01 eV on average (0.3% of their size, and 0.03 eV at most).", "host": {"name": "Re", "structure": "hexagonal close-packed", "space_group": "P6_3/mmc (194)", "r²SCAN lattice constants, Å": [2.759, 2.759, 4.46], "r²SCAN bulk modulus, GPa": 387, "supercell": "96 sites, at least 11.04 Å from their images"}, "sites": {"on the Re site": {"solution energy, eV": {"r²SCAN": 0.25, "PBEsol": 0.27, "RPBE": 0.26, "optB86b-vdW": 0.2}, "agreement": "r²SCAN, PBEsol, RPBE and optB86b-vdW put it from 0.20 to 0.27 eV, a spread of 28% of r²SCAN's value.", "in r²SCAN": {"guest's nearest atoms' distances, Å": {"Re": [2.75, 2.76, 2.77, 2.77, 2.77, 2.78, 2.79, 2.79, 2.8, 2.8, 2.8, 2.8]}, "guest's Bader charge, e": 1.41, "guest's Bader volume, Å³": 8.9, "guest's moment, μB": 0.0, "relaxation volume, Å³": 1.6, "those distances in the perfect crystal, Å": {"Re": [2.74, 2.74, 2.74, 2.74, 2.74, 2.74, 2.76, 2.76, 2.76, 2.76, 2.76, 2.76]}, "guest's distance from the site, Å": 0.04, "largest move of a host atom, Å": 0.06, "strain energy of the fixed cell, eV": 0.0, "atoms around the guest (x y z from it, Å)": "Re 1.37 -2.39 0.00; Re 2.76 0.02 0.00; Re 1.35 -0.77 -2.29; Re 1.35 -0.77 2.29; Re -1.43 -2.38 0.00; Re 1.35 2.43 0.00; Re -1.42 -0.77 -2.28; Re -1.42 -0.77 2.28; Re -0.04 1.62 -2.28; Re -0.04 1.62 2.28; Re -2.80 0.01 0.00; Re -1.40 2.43 0.00"}}}, "compared": {"each route's highest saddle over the guest on its lowest site, eV": {"by vacancies": {"r²SCAN": 4.61, "PBEsol": 4.96, "RPBE": 4.48, "optB86b-vdW": 4.76}}}, "run_times": ["r²SCAN relaxation of the perfect supercell, in our DFT code (96 atoms): 49 s on 16 vCPUs (AMD EPYC).", "r²SCAN single points at the full cutoff, on the fine mesh with a search for lower electronic states, and on the coarse mesh, in our DFT code, 2 runs (96 atoms): 520 to 1,305 s each on 16 vCPUs (AMD EPYC, Intel Xeon).", "single points in PBEsol, RPBE, optB86b-vdW, in our DFT code, 2 runs (96 atoms): 114 to 243 s each on 8 vCPUs (AMD EPYC).", "relaxations of a reference crystal or molecule in each functional, in our DFT code, 4 runs (2 atoms): 7 to 14 s each on 8 vCPUs (AMD EPYC).", "a search for single sites' forms with the learned potential PET-OMat-S 1.0, which only proposes structures (96 atoms): 42 s on 4 vCPUs (Intel Xeon).", "r²SCAN relaxations of one site, in our DFT code (96 atoms): 440 s on 8 vCPUs (Intel Xeon)."]}